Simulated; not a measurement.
{"formula": "LaBiAl2O6", "space_group": "Imm2", "property": "surface energy and band edges", "of": {"face": "(1 3 0)", "terminations": ["O, with Al at 0.45 Å beneath it as cut", "LaO, with O at 0.15 Å beneath it as cut"]}, "method": {"name": "r²SCAN on a slab", "program": "dft"}, "notes": ["The cut parts a slightly buckled plane of atoms, and a face that ends in the whole plane can have very different values.", "The slab's two sides differ, so its energy and stress are their means, and any pair of numbers is in the order of the terminations.", "The slab is bare and stoichiometric. A learned potential (PET-OMat) chose its cut.", "The values leave out spin–orbit coupling.", "The remaining notes are on the crystal's structure and ground state.", "With spin–orbit coupling a gap in r²SCAN is usually too narrow, so it needn't be nearer the real one than the gap without."], "caution": "Some of these results are doubtful; see the notes after them.", "values": {"mean_surface_energy_J_per_m2": null, "ionisation_energy_eV": null, "electron_affinity_eV": null}, "structure": {"cell": {"a": 5.377, "b": 7.542, "c": 5.423}, "sites": [["La", "2a", 0, 0, 0], ["Bi", "2b", 0, 0.5, 0.0525], ["Al", "4d", 0, 0.2464, 0.4907], ["O", "2a", 0, 0, 0.4446], ["O", "2b", 0, 0.5, 0.4931], ["O", "8e", 0.2455, 0.273, 0.2273]], "relaxed_in": "r²SCAN", "starting_structure": "a calculated one, made by putting other elements into a structure from the Materials Project or the Crystallography Open Database and relaxing it with the learned potential PET-OMat", "slab": {"atoms": 80, "thickness_A": 18.2, "surface_cell": {"a": 5.42, "b": 9.31, "gamma": 73.1}}}, "ground_state": {"method": "r²SCAN", "program": "dft", "energy_above_hull_meV_per_atom": 34, "magnetic_order": "none"}, "notes_on_the_results": {"notes": ["Those differ slightly, which adds to the error of any difference between the runs, and can by itself fail a check.", "As cut, the slab has an electric field inside, from a polar cut or from charge that passes between its sides, and it wasn't relaxed. Another termination of this face needn't have one. Such a field tilts a slab's levels, and makes its energy depend on its thickness. So its figures are unreliable, and none is given as a value.", "The cut breaks 14.5 La–O (2.64 to 2.74 Å), 10.4 Al–O (1.88 to 1.96 Å) and 4.1 Bi–O (2.36 Å) bonds per nm², besides 10.4 Bi–O (2.75 to 3.04 Å) contacts, for the two new faces together.", "The remaining notes are on the crystal's structure and ground state.", "The crystal's relaxation began in space group Cm with 10 atoms in the primitive cell, and ended within 0.03 Å of the higher symmetry of space group Imm2.", "Without spin–orbit coupling, a wide gap in r²SCAN of an oxide of Bi is typically within about 10% of the measured edge of absorption."], "on_the_method": {"known_error": "None applies, since it gives no value."}}, "run_times": {"this_property": ["The learned potential PET-OMat, first guess at the structure, which DFT may not use (10 atoms): 8 s on 4 vCPUs (Intel Xeon).", "The learned potential PET-OMat, screening and relaxations of candidate slabs, 5 runs (at most 128 atoms): from 1.7 min (1 face) to 8.6 min (12 faces) on 16 vCPUs, summing to 18 min.", "r²SCAN single point, 2 runs (50 atoms, cell with vacuum): 37 s (16 k-points) and 2.6 min (121 k-points) on 16 vCPUs (AMD EPYC).", "r²SCAN single point, 5 runs: from 8 s to 19 s (both of those: 10 atoms, 132 k-points) on 4 vCPUs, summing to 67 s.", "r²SCAN single point, 19 runs: from 11 s (20 atoms, 88 k-points) to 3.9 min (80 atoms, 60 k-points, cell with vacuum) on 16 vCPUs, summing to 22 min.", "r²SCAN relaxation in a fixed cell, 6 runs (cell with vacuum): from 31 s (60 atoms, 6 k-points, 9 steps) to 2.3 min (160 atoms, 3 k-points, 10 steps) on 16 vCPUs, summing to 8.4 min.", "r²SCAN single point with band energies, 3 runs (bands at 22 k-points, cell with vacuum): from 2.0 min (100 atoms, 12 k-points) to 5.6 min (160 atoms, 8 k-points) on 16 vCPUs (AMD EPYC), summing to 13 min.", "r²SCAN single point with band energies, 2 runs (10 atoms, bands at 1 k-point): 6 s (48 k-points) and 6 s (4×4×4 k-mesh) on 4 vCPUs (AMD EPYC).", "HSE06 single point with band energies (10 atoms, 48 k-points, bands at 5 k-points): 9 s on 16 vCPUs (AMD EPYC).", "HSE06 single point, 2 runs (cell with vacuum): 1.7 min (60 atoms, 6 k-points) and 2.7 min (100 atoms, 3 k-points) on 16 vCPUs.", "Together these used 18 vCPU-hours.", "These runs were for 7 cuts of its faces together."]}}